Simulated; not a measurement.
{"formula": "HoCoO3", "space_group": "Pnma", "property": "an insulator's optical gap, which is its quasiparticle gap less the exciton's binding", "method": {"name": "G₀W₀ with the Bethe–Salpeter equation, starting from the crystal as relaxed in r²SCAN+U (U = 2.3 eV on Co)", "program": "dft", "as_run": ["Optical gap by G₀W₀ and the Bethe–Salpeter equation, in the DFT code, from r²SCAN's states on its structure from r²SCAN+U. Spin–orbit coupling, phonons and the ions' screening are left out."], "by_quantity": ["optical gap: G₀W₀ and the Bethe–Salpeter equation, for the lowest exciton, which may be dark or indirect"], "in_general": "The lowest singlet exciton's binding energy is taken off G₀W₀'s gap from r²SCAN. Spin–orbit coupling, phonons and the ions' screening are left out. The result missed 45 measured optical gaps above 3 eV by 0.4 eV on average, against HSE06's 0.8. It averaged 0.3 eV too low above 5 eV. Those tests extrapolated the basis, where this calculation takes the DFT code's correction for it, and their errors needn't hold where compact d or f levels form a band edge. The DFT code calculates the quasiparticle levels and solves the equation. Our own scripts extrapolate both in k-points, apply the DFT code's correction for the incomplete basis, subtract the binding from the gap, and use the Wannier–Mott formula for an exciton that is too wide.", "caveats": ["No parameter was fitted to measurement, but r²SCAN is G₀W₀'s usual start here because it came nearest to measured gaps in tests, which may have included this crystal.", "Our PAW files hold the 4f electrons of Ho in the core, as those of a trivalent ion, so its 4f moments and levels are left out unless a method treats that shell by name."]}, "caution": "Some of these results are doubtful; see the notes after them.", "structure": {"cell": {"a": 5.403, "b": 7.334, "c": 5.105}, "sites": [["Ho", "4c", 0.0714, 0.25, 0.4805], ["Co", "4a", 0, 0, 0], ["O", "4c", 0.4725, 0.25, 0.6], ["O", "8d", 0.1991, 0.5503, 0.6935]], "relaxed_in": "r²SCAN+U (U = 2.3 eV on Co)", "starting_structure": "a measured one from the Crystallography Open Database"}, "values": {"optical_gap_by_G₀W₀_and_the_Bethe–Salpeter_equation_in_eV": 1.14, "energy_of_the_lowest_direct_exciton_by_G₀W₀_and_the_Bethe–Salpeter_equation_in_eV": 1.14, "excess_of_the_least_direct_gap_over_the_band_gap_by_G₀W₀_before_the_exciton_in_eV": 0, "binding_energy_of_the_exciton_that_the_optical_gap_counts_in_eV": 0.64, "band_gap_by_G₀W₀_before_the_exciton_in_eV": 1.78, "is_found_to_have_a_dark_or_weak_lowest_exciton_with_no_bright_line_within_0.4_eV_(counted_as_no_if_its_brightness_isn't_calculated)": true}, "notes_on_the_results": {"notes": ["Optical gap by G₀W₀ and the Bethe–Salpeter equation, in the DFT code, from r²SCAN's states on its structure from r²SCAN+U. Spin–orbit coupling, phonons and the ions' screening are left out.", "Band gap by G₀W₀: 1.78 eV, direct, at Γ. Other k-points, in another valley or along a flat band, lie so near an edge in energy that whether the gap is direct is too close to tell. Taken at face value, the valence band is 0.01 eV lower at the zone-boundary point k = (0, 0, 0.5) than at Γ, and the conduction band is about as high at a point near k = (0, 0.33, 0) as at Γ. In r²SCAN+U the valence-band top is at the zone-boundary point k = (0.5, 0, 0.5), where G₀W₀'s band is too near its own top to tell which is higher. Here k is in the reciprocal axes of the conventional cell.", "On r²SCAN's bands, all moved by one shift, the equation binds the lowest singlet exciton by 0.62 eV below the least direct gap, with an electronic permittivity of 7.55 in the random-phase approximation, after numerical corrections to the 0.57 and 0.56 eV that meshes of 54 and 108 k-points give. On G₀W₀'s own levels, by a run on a coarse mesh, that becomes 0.64 eV.", "The lowest singlet is dark, with an oscillator strength under 0.0001 per nm³. It sets the optical gap all the same, since it can still absorb a little, by itself or with a phonon. No bright line lies below the direct gap.", "Optical gap: 1.14 eV, with a numerical error of about 0.25 eV. That error's share from the basis isn't measured for this crystal, but is taken as 40% of G₀W₀'s correction for it, and at least 0.25 eV.", "The compact d levels of Co converge very slowly with the basis in GW, so where they form a band edge, the gap rests on the DFT code's correction for that basis, and may be off by a few tenths of an eV. But its accuracy isn't established for Co, where the error may be larger. If the gap lies between d levels of Co, it is among the least sure in GW, and two starts can differ by over 0.5 eV. The 4f electrons of Ho are held in the core, so this is the gap between the other bands, and any 4f level inside it is missed."], "on_the_method": {"caveats": ["The compact d levels of Co converge very slowly with the basis in GW, so where they form a band edge, the gap rests on the DFT code's correction for that basis, and may be off by a few tenths of an eV. But its accuracy isn't established for Co, where the error may be larger."], "uncertainty_of_the_calculation": {"optical gap": "0.25 eV"}}}, "run_times": {"this_calculation": ["G₀W₀@r²SCAN quasiparticle energies with their ground state (20 atoms, 16 k-points, 551 bands, 100 eV screening cutoff): 30 s on 4 vCPUs (AMD EPYC).", "G₀W₀@r²SCAN quasiparticle energies with their ground state (20 atoms, 32 k-points, 551 bands, 100 eV screening cutoff): 22 s on 16 vCPUs (AMD EPYC).", "G₀W₀@r²SCAN quasiparticle energies without the basis correction, with their ground state (20 atoms, 32 k-points, 551 bands, 100 eV screening cutoff): 1.7 min on 4 vCPUs (Intel Xeon).", "G₀W₀@r²SCAN quasiparticle energies with the basis correction, with their ground state (20 atoms, 32 k-points, 388 bands, 100 eV screening cutoff): 2.3 min on 4 vCPUs (Intel Xeon).", "r²SCAN+U single point with band energies (20 atoms, 200 k-points, bands at 7 k-points): 17 s on 4 vCPUs (AMD EPYC).", "r²SCAN single point, 2 runs (20 atoms): 8 s (54 k-points) and 17 s (200 k-points) on 4 vCPUs (AMD EPYC).", "r²SCAN single point with band energies, 3 runs (20 atoms): from 6 s (54 k-points, bands at 80 k-points) to 27 s (200 k-points, bands at 20 k-points) on 16 vCPUs (AMD EPYC), summing to 41 s.", "r²SCAN single point with band energies (20 atoms, 54 k-points, bands at 24 k-points): 10 s on 4 vCPUs (AMD EPYC).", "r²SCAN DFPT permittivity and Born charges with their ground state (20 atoms, 240 k-points, 960-point k-mesh for the field's response in a reduced basis): 8.1 min on 16 vCPUs (AMD EPYC).", "BSE@r²SCAN singlet and triplet excitons with their ground state and RPA screening, 4 runs (20 atoms, 16 valence and 6 conduction bands, 162 empty bands in the screening, 50 eV screening cutoff): from 55 s (36 k-points) to 4.0 min (108 k-points) on 16 vCPUs, summing to 8.5 min.", "BSE@r²SCAN singlet and triplet excitons with their ground state and RPA screening (20 atoms, 36 k-points, 48 valence and 22 conduction bands, 530 empty bands in the screening, 110 eV screening cutoff): 2.4 min on 32 vCPUs (AMD EPYC).", "BSE@G₀W₀@r²SCAN singlet exciton with its quasiparticle energies and ground state (20 atoms, 54 k-points, 16 valence and 6 conduction bands, 459 empty bands in the screening, 100 eV screening cutoff): 16 min on 16 vCPUs (AMD EPYC).", "Together these used 11 vCPU-hours."]}}